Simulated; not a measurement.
{"reaction": "Pb(OtBu)2 → Pb(OtBu) + OtBu", "what": "Loss of OtBu from bis(tert-butoxo)lead as a radical, in the gas", "ligands": {"OtBu": "tert-butoxo"}, "about": "Each species is calculated as one uncharged molecule in vacuum, in its lowest form found, whatever its form in a real solid, liquid or vapour. Molecules are chosen to fill series, and some have never been made.", "series": ["Loss of OtBu from M(OtBu)2 as a radical, in the gas", "Loss of X from PbX2 as a radical, in the gas"], "method": {"program": "The DFT code, in Gaussian basis sets, with all electrons and scalar relativity (X2C).", "structures": "Shapes, conformers and spins were searched with the learned potential OrbMol-v2. The lowest few of each spin were then relaxed in PBE0-D3(BJ), which also gave the harmonic vibrations. That used x2c-TZVPPall on C and H, and the energies' basis on other atoms.", "energies": "Single points on those structures, each with a search for lower electronic states, in x2c-TZVPPall (quadruple zeta from K on) with added diffuse functions, and with no counterpoise correction. Open shells are unrestricted, and so is a singlet where that lowers it. Each species has the spin that is lowest in ωB97M-V, which is the main method. ωB97M(2) is a double hybrid.", "CCSD(T)": "On restricted Hartree–Fock orbitals, in x2c-TZVPPall, plus MP2's change on going to x2c-QZVPPall with added diffuse functions. Hf to Hg instead have cc-pwCVTZ-PP and cc-pwCVQZ-PP, with core potentials. The valence is correlated, with any shells just under it, and the rest is frozen. It isn't extrapolated to a complete basis.", "thermal_terms": "An ideal gas at 1 bar, of rigid rotors with PBE0-D3(BJ)'s unscaled harmonic vibrations. The entropy of modes under about 100 cm⁻¹ is damped by Grimme's formula. Only one conformer counts, so entropies and free energies of floppy molecules are rough. All the methods share these terms, and the spin–orbit shift.", "charges_and_bond_orders": "Intrinsic charges and spin populations come from the DFT code's own form of intrinsic atomic orbitals, and bond orders are Wiberg–Mayer indices in similar orbitals.", "spin_orbit_coupling": "Its shift is that of self-consistent two-component PBE0, in a triple-zeta basis with spin–orbit core potentials on heavy atoms. A light degenerate radical has its first-order lowering instead, and a free F, Cl or Br atom has its hydride's shift plus that lowering (an atom's from the DFT code's built-in PBE atom)."}, "check_against_measurements": "This reaction counts as unchecked, as the check had too few cases like it. On 36 measured main-group bond enthalpies (nearly all to H, halogens or alkyls, and none of them to Ga or In), ωB97M-V is off by a mean of 10 kJ/mol (3.1%), and passes the marks that were set beforehand.", "check_of_the_search": "Of 139 random reactions that were searched again, with 2.5 times the effort and other random starts, 0 of 263 species and 2 of 32 saddles came out over 4 kJ/mol lower. The largest fall in a barrier was 41 kJ/mol (13%). The reaction enthalpies moved by a mean of 0.1 kJ/mol (0.04%). That leaves out 1 whose repeat hadn't ended.", "products_less_reactants": {"enthalpy_at_298_K_kJ_per_mol": {"ωB97M-V": 273.1, "PBE0-D3(BJ)": 262.2, "r²SCAN-D4": 263.4, "ωB97M(2)": 284.9, "CCSD(T)": 286.2}, "agreement": "The 5 values agree on its sign. They span 24 kJ/mol, or 9% of ωB97M-V's.", "its_parts_kJ_per_mol": {"ωB97M-V electronic energy": 322.9, "spin–orbit shift": -42.0, "PBE0-D3(BJ) zero-point energy": -7.8, "heating to 298 K": 0.0}, "PBE0-D3(BJ)_entropy_at_298_K_J_per_mol_K": 187, "ωB97M-V_Gibbs_energy_at_1_bar_kJ_per_mol": {"298 K": 217, "500 K": 176, "700 K": 136}, "D3(BJ)_dispersion's_part_of_PBE0's_value_kJ_per_mol": 15.7}, "the_broken_bond_in_PBE0-D3(BJ)": {"ligand": "OtBu", "distances_Å": {"Pb–O": 2.103}, "bond_order": 0.77, "relaxed_force_constant_N_per_m": 219, "ligand's_intrinsic_charge_e": -0.49, "ligand's_Bader_charge_e": -0.63, "electronic_energy_to_part_the_unrelaxed_fragments_kJ_per_mol": 317, "their_relaxation_afterwards_kJ_per_mol": {"the rest": -1, "the ligand": -5}}, "ceilings_on_the_rate": {"method": "A rough ceiling, as no path was searched: the equilibrium constant, times the rate at which the two products would rejoin if every collision of hard spheres 5 Å across did so, and at most kT/h. A barrier to rejoining, a change of spin or the need to line up makes the real rate lower, perhaps by powers of ten. It's the forward rate alone, in the high-pressure limit, so a small molecule at a reactor's pressure can be far slower, and a surface far faster. The rates aren't checked against measurements, and an error of 10 kJ/mol changes one 8-fold at 300 °C. The methods share their entropies, whose error can be tenfold too, and isn't in the spread.", "200 °C": {"log10_of_the_rate_per_s": {"ωB97M-V": -10.4, "PBE0-D3(BJ)": -9.2, "r²SCAN-D4": -9.3, "ωB97M(2)": -11.7, "CCSD(T)": -11.8}, "spread_across_methods_in_powers_of_ten": 2.6, "in_ωB97M-V": {"set_by": "the products' parting", "ΔH_kJ_per_mol": 271, "log10_of_the_prefactor_of_exp(−ΔH/RT)_per_s": 19.6}}, "300 °C": {"log10_of_the_rate_per_s": {"ωB97M-V": -5.1, "PBE0-D3(BJ)": -4.1, "r²SCAN-D4": -4.2, "ωB97M(2)": -6.1, "CCSD(T)": -6.3}, "spread_across_methods_in_powers_of_ten": 2.2, "in_ωB97M-V": {"set_by": "the products' parting", "ΔH_kJ_per_mol": 270, "log10_of_the_prefactor_of_exp(−ΔH/RT)_per_s": 19.5}}, "400 °C": {"log10_of_the_rate_per_s": {"ωB97M-V": -1.3, "PBE0-D3(BJ)": -0.5, "r²SCAN-D4": -0.6, "ωB97M(2)": -2.2, "CCSD(T)": -2.3}, "spread_across_methods_in_powers_of_ten": 1.9, "in_ωB97M-V": {"set_by": "the products' parting", "ΔH_kJ_per_mol": 269, "log10_of_the_prefactor_of_exp(−ΔH/RT)_per_s": 19.5}}}, "species": [{"species": "Pb(OtBu)2", "name": "bis(tert-butoxo)lead", "formula": "C8H18O2Pb", "spin": "singlet", "spins_tried": ["singlet", "triplet"], "starts_relaxed": {"by the learned potential": 38, "by DFT, until clearly higher": 3}, "in_PBE0-D3(BJ)": {"bonds_to_the_centre": [{"ligand": "OtBu", "count": 1, "distances_Å": {"Pb–O": 2.067}, "bond_order": 0.88, "relaxed_force_constant_N_per_m": 250, "ligand's_intrinsic_charge_e": -0.47}, {"ligand": "OtBu", "count": 1, "distances_Å": {"Pb–O": 2.103}, "bond_order": 0.77, "relaxed_force_constant_N_per_m": 219, "ligand's_intrinsic_charge_e": -0.49}], "angles_degrees": {"O–Pb–O": [96]}, "centre's_charge_e": {"intrinsic": 0.94, "Bader": 1.24}, "dipole_moment_D": 2.7, "highest_filled_level_eV": -6.94, "orbital_gap_eV": 4.94, "zero_point_energy_kJ_per_mol": 655.5, "entropy_at_298_K_J_per_mol_K": 522, "strongest_harmonic_infrared_bands_[cm⁻¹,km/mol]": [[983, 312], [1215, 243], [1226, 98], [1382, 86], [3129, 165]], "atoms_Å": "Pb 0.000 0.000 0.000; C 1.893 -2.706 1.606; C 2.562 -1.861 0.526; C 3.437 -2.739 -0.360; C 3.399 -0.757 1.163; O 1.579 -1.295 -0.322; H 2.638 -3.199 2.234; H 1.272 -3.476 1.143; H 1.268 -2.076 2.240; H 4.228 -3.218 0.221; H 3.897 -2.138 -1.146; H 2.832 -3.515 -0.832; H 3.851 -0.139 0.384; H 4.201 -1.177 1.774; H 2.772 -0.130 1.798; C 0.154 0.859 4.330; C -0.450 1.025 2.940; C -1.903 0.555 2.949; C -0.379 2.490 2.517; O 0.316 0.227 2.067; H -0.386 1.450 5.073; H 0.120 -0.191 4.626; H 1.197 1.176 4.321; H -2.360 0.691 1.964; H -2.503 1.113 3.670; H -1.949 -0.505 3.207; H 0.663 2.812 2.468; H -0.832 2.631 1.530; H -0.909 3.138 3.218"}}, {"species": "Pb(OtBu)", "name": "(tert-butoxo)lead", "formula": "C4H9OPb", "spin": "doublet", "⟨S²⟩_in_ωB97M-V": 0.753, "spins_tried": ["doublet", "quartet"], "starts_relaxed": {"by the learned potential": 50, "by DFT, until clearly higher": 2}, "in_PBE0-D3(BJ)": {"bonds_to_the_centre": [{"ligand": "OtBu", "count": 1, "distances_Å": {"Pb–O": 2.085}, "bond_order": 0.9, "relaxed_force_constant_N_per_m": 242, "ligand's_intrinsic_charge_e": -0.45}], "centre's_charge_e": {"intrinsic": 0.45, "Bader": 0.62}, "centre's_intrinsic_spin_population": 0.98, "dipole_moment_D": 1.57, "highest_filled_level_eV": -4.41, "orbital_gap_eV": 1.93, "zero_point_energy_kJ_per_mol": 326.5, "entropy_at_298_K_J_per_mol_K": 386, "strongest_harmonic_infrared_bands_[cm⁻¹,km/mol]": [[974, 123], [1214, 137], [1380, 47], [3107, 64], [3130, 65]], "atoms_Å": "Pb 0.000 0.000 0.000; C 1.110 0.953 3.280; C 0.878 -0.527 2.996; C 1.911 -1.369 3.733; C -0.529 -0.928 3.429; O 1.052 -0.789 1.618; H 2.106 1.246 2.942; H 1.026 1.175 4.346; H 0.369 1.560 2.750; H 2.916 -1.096 3.407; H 1.757 -2.426 3.512; H 1.843 -1.224 4.814; H -0.704 -1.980 3.198; H -0.676 -0.779 4.501; H -1.273 -0.325 2.899"}}, {"species": "OtBu", "name": "tert-butoxyl radical", "formula": "C4H9O", "smiles": "CC(C)(C)[O]", "spin": "doublet", "⟨S²⟩_in_ωB97M-V": 0.754}], "run_times": ["search over shapes, conformers and spins, with the learned potential OrbMol-v2, 3 runs (14 to 29 atoms): 17 to 226 s each on 4 vCPUs (AMD EPYC, Intel Xeon).", "PBE0-D3(BJ) relaxations and vibrations, in the DFT code (29 atoms): 547 s on 16 vCPUs (AMD EPYC).", "single points in four functionals, with PBE0's charges and bond orders, in the DFT code (29 atoms): 188 s on 16 vCPUs (AMD EPYC).", "PBE0-D3(BJ) relaxations and vibrations, in the DFT code (15 atoms): 374 s on 8 vCPUs (AMD EPYC).", "single points in four functionals, with PBE0's charges and bond orders, in the DFT code (15 atoms): 250 s on 8 vCPUs (AMD EPYC).", "PBE0-D3(BJ) relaxations and vibrations, in the DFT code (14 atoms): 50 s on 4 vCPUs (AMD EPYC).", "single points in four functionals, with PBE0's charges and bond orders, in the DFT code (14 atoms): 85 s on 4 vCPUs (AMD EPYC).", "PBE0 single points without and with spin–orbit coupling, in the DFT code (29 atoms): 39 s on 8 vCPUs (AMD EPYC).", "CCSD(T) in a triple-zeta basis, and MP2 in a quadruple-zeta one, in the DFT code (29 atoms): 54 s on one H200.", "PBE0 single points without and with spin–orbit coupling, in the DFT code, 2 runs (14 to 15 atoms): 50 to 116 s each on 4 vCPUs (AMD EPYC).", "CCSD(T) in a triple-zeta basis, and MP2 in a quadruple-zeta one, in the DFT code, 2 runs (14 to 15 atoms): 158 to 1,255 s each on 16 vCPUs (AMD EPYC).", "PBE0-D3(BJ) single points of the two unrelaxed fragments, in the DFT code (15 atoms): 36 s on 8 vCPUs (AMD EPYC)."]}